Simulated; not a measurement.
{"material": "amorphous Y₀.₅Zr₀.₅O₁.₅N₀.₁₇ on GaN", "family": "amorphous insulators on GaN and silicon carbide", "design": {"channel": "GaN", "host": "Zr", "guest": "Y", "share": 0.5, "nitrogen": 0.1}, "what": "one periodic stack of amorphous Y₀.₅Zr₀.₅O₁.₅N₀.₁₇ and GaN(0001), with two interfaces", "formula": "Ga120Y20Zr20H18N128O67", "method": "Quenched from the melt with the learned potential PET-MAD, and partly relaxed in r²SCAN with the channel's inner planes held. The barriers use this stack's line-up, HSE06 edges for the channel, and dielectric-dependent PBE0 edges for the vibrating glass. The channel is two mirrored halves, whose backs are capped with hydrogen and face each other across a gap.", "check_against_measurements": {"summary": "Barriers for holes were compared with 18 photoemission values from three groups, mostly of simple oxides on GaN. A change of insulator within one group's values was 0.63 eV off, against 1.03 eV for predicting no change, but among the metal oxides alone it was hardly better than predicting no change. Barriers for electrons failed the same check (1.6 eV off, no better than no change), and oxynitrides, the interface's own dipole and the other properties are unchecked.", "properties": {"barrier for holes": {"bar": "missed, with an error in a change of 0.63 eV, where 0.5 was allowed and predicting no change gives 1.03", "least_change_taken_as_resolved": "0.65 eV"}}, "failed": {"barrier for electrons": "an error in a change of 1.63 eV, against a bar of 0.50 and 1.60 for predicting no change"}}, "known_limit": "Against 12 measured cases on GaN and SiC, ten of this method's conduction edges were within about 0.8 eV, as often high as low. MgO's was about 3 eV too low, and that of an oxide of Al and Ti 1.5 eV too high. So a change in the barrier for electrons between insulators was no better than predicting none.", "caveats": ["By our own rule, a cell is partly crystallised if its cations' strongest Bragg peak is over half a perfect crystal's. Glassy ones have 0.15 to 0.4 of it, and some lie between.", "The hybrid's gaps of these glasses can miss those of real films by about 2 eV either way. Silica's is 9.9 eV against a measured 8.9 (Afanas'ev and Stesmans, 2000), and MgO's barriers on GaN are 2.3 eV for holes and 0.1 for electrons, against a measured 1.2 and 2.8 (Supardan and colleagues, 2019)."], "against_photoemission": "This very pair wasn't compared. In the check's ZrO₂ on GaN, the insulator's conduction edge over the channel's valence edge is 0.32 eV below one group's measured value, and the barrier for holes is 0.75 eV above one group's measured value. Nitrogen moves the valence edge, and this design may miss by another amount.", "quench_ps": 13.8, "partly_crystallised": false, "strongest_bragg_peak_of_the_cations": 0.25, "barriers_ev": {"electrons": 1.11, "holes": 0.666}, "r2scan_gap_at_one_k_point_ev": 1.464, "largest_force_left_ev_angstrom": 0.098, "structure_from_learned_potential": {"lattice_angstrom": [[9.567, 5.524, 0.0], [-9.567, 5.524, 0.0], [0.0, 0.0, 46.445]], "sites_fractional": [["Ga", 0.0015, 0.5053, 0.6056], ["Ga", 0.1645, 0.8364, 0.603], ["Ga", 0.9981, 0.0009, 0.6034], ["Ga", 0.175, 0.3366, 0.6031], ["Ga", 0.3328, 0.6685, 0.6032], ["Ga", 0.3327, 0.1659, 0.6032], ["Ga", 0.5015, 0.5012, 0.604], ["Ga", 0.6661, 0.8316, 0.6041], ["Ga", 0.4968, 0.9966, 0.6033], ["Ga", 0.6664, 0.333, 0.6042], ["Ga", 0.8316, 0.6655, 0.6053], ["Ga", 0.8279, 0.1608, 0.6011], ["N", 0.1654, 0.6692, 0.5901], ["N", 0.3329, 0.0001, 0.5897], ["N", 0.1659, 0.1659, 0.5898], ["N", 0.3364, 0.5035, 0.5895], ["N", 0.502, 0.8336, 0.5899], ["N", 0.5003, 0.3328, 0.5906], ["N", 0.6678, 0.6674, 0.5904], ["N", 0.8312, 0.9967, 0.5895], ["N", 0.6641, 0.1664, 0.5899], ["N", 0.8329, 0.4988, 0.5907], ["N", 0.9962, 0.833, 0.5903], ["N", 0.9999, 0.3334, 0.5917], ["Ga", 0.1663, 0.6668, 0.5482], ["Ga", 0.3334, 1.0, 0.5479], ["Ga", 0.1665, 0.1665, 0.5479], ["Ga", 0.3342, 0.5007, 0.5479], ["Ga", 0.5006, 0.8333, 0.5481], ["Ga", 0.5003, 0.3335, 0.5483], ["Ga", 0.6671, 0.6667, 0.5485], ["Ga", 0.8329, 0.9988, 0.5477], ["Ga", 0.6658, 0.167, 0.5479], ["Ga", 0.8335, 0.5, 0.5486], ["Ga", 0.999, 0.8327, 0.5483], ["Ga", 0.0005, 0.3343, 0.5487], ["N", 0.0, 0.5, 0.5344], ["N", 0.1667, 0.8333, 0.5344], ["N", 0.0, 0.0, 0.5344], ["N", 0.1667, 0.3333, 0.5344], ["N", 0.3333, 0.6667, 0.5344], ["N", 0.3333, 0.1667, 0.5344], ["N", 0.5, 0.5, 0.5344], ["N", 0.6667, 0.8333, 0.5344], ["N", 0.5, 0.0, 0.5344], ["N", 0.6667, 0.3333, 0.5344], ["N", 0.8333, 0.6667, 0.5344], ["N", 0.8333, 0.1667, 0.5344], ["Ga", 0.0, 0.5, 0.4923], ["Ga", 0.1667, 0.8333, 0.4923], ["Ga", 0.0, 0.0, 0.4923], ["Ga", 0.1667, 0.3333, 0.4923], ["Ga", 0.3333, 0.6667, 0.4923], ["Ga", 0.3333, 0.1667, 0.4923], ["Ga", 0.5, 0.5, 0.4923], ["Ga", 0.6667, 0.8333, 0.4923], ["Ga", 0.5, 0.0, 0.4923], ["Ga", 0.6667, 0.3333, 0.4923], ["Ga", 0.8333, 0.6667, 0.4923], ["Ga", 0.8333, 0.1667, 0.4923], ["N", 0.1667, 0.6667, 0.4785], ["N", 0.3333, 1.0, 0.4785], ["N", 0.1667, 0.1667, 0.4785], ["N", 0.3333, 0.5, 0.4785], ["N", 0.5, 0.8333, 0.4785], ["N", 0.5, 0.3333, 0.4785], ["N", 0.6667, 0.6667, 0.4785], ["N", 0.8333, 1.0, 0.4785], ["N", 0.6667, 0.1667, 0.4785], ["N", 0.8333, 0.5, 0.4785], ["N", 0.0, 0.8333, 0.4785], ["N", 1.0, 0.3333, 0.4785], ["Ga", 0.1667, 0.6667, 0.4364], ["Ga", 0.3333, 1.0, 0.4364], ["Ga", 0.1667, 0.1667, 0.4364], ["Ga", 0.3333, 0.5, 0.4364], ["Ga", 0.5, 0.8333, 0.4364], ["Ga", 0.5, 0.3333, 0.4364], ["Ga", 0.6667, 0.6667, 0.4364], ["Ga", 0.8333, 1.0, 0.4364], ["Ga", 0.6667, 0.1667, 0.4364], ["Ga", 0.8333, 0.5, 0.4364], ["Ga", 0.0, 0.8333, 0.4364], ["Ga", 1.0, 0.3333, 0.4364], ["N", 0.0, 0.5, 0.4226], ["N", 0.1667, 0.8333, 0.4226], ["N", 0.0, 0.0, 0.4226], ["N", 0.1667, 0.3333, 0.4226], ["N", 0.3333, 0.6667, 0.4226], ["N", 0.3333, 0.1667, 0.4226], ["N", 0.5, 0.5, 0.4226], ["N", 0.6667, 0.8333, 0.4226], ["N", 0.5, 0.0, 0.4226], ["N", 0.6667, 0.3333, 0.4226], ["N", 0.8333, 0.6667, 0.4226], ["N", 0.8333, 0.1667, 0.4226], ["Ga", 0.0, 0.5, 0.3804], ["Ga", 0.1667, 0.8333, 0.3804], ["Ga", 0.0, 0.0, 0.3804], ["Ga", 0.1667, 0.3333, 0.3804], ["Ga", 0.3333, 0.6667, 0.3804], ["Ga", 0.3333, 0.1667, 0.3804], ["Ga", 0.5, 0.5, 0.3804], ["Ga", 0.6667, 0.8333, 0.3804], ["Ga", 0.5, 0.0, 0.3804], ["Ga", 0.6667, 0.3333, 0.3804], ["Ga", 0.8333, 0.6667, 0.3804], ["Ga", 0.8333, 0.1667, 0.3804], ["N", 0.1667, 0.6667, 0.3666], ["N", 0.3333, 1.0, 0.3666], ["N", 0.1667, 0.1667, 0.3666], ["N", 0.3333, 0.5, 0.3666], ["N", 0.5, 0.8333, 0.3666], ["N", 0.5, 0.3333, 0.3666], ["N", 0.6667, 0.6667, 0.3666], ["N", 0.8333, 1.0, 0.3666], ["N", 0.6667, 0.1667, 0.3666], ["N", 0.8333, 0.5, 0.3666], ["N", 0.0, 0.8333, 0.3666], ["N", 1.0, 0.3333, 0.3666], ["H", 0.3333, 1.0, 0.3447], ["H", 0.1667, 0.1667, 0.3447], ["H", 0.3333, 0.5, 0.3447], ["H", 0.5, 0.8333, 0.3447], ["H", 0.6667, 0.6667, 0.3447], ["H", 0.6667, 0.1667, 0.3447], ["H", 0.8333, 0.5, 0.3447], ["H", 0.0, 0.8333, 0.3447], ["H", 1.0, 0.3333, 0.3447], ["Ga", 0.9977, 0.5006, 0.9989], ["Ga", 0.1699, 0.8348, 0.9975], ["Ga", 0.0023, 0.0006, 0.0001], ["Ga", 0.1759, 0.3444, 0.0022], ["Ga", 0.3368, 0.6689, 0.9992], ["Ga", 0.3351, 0.1732, 0.9982], ["Ga", 0.5034, 0.502, 0.0004], ["Ga", 0.6716, 0.8402, 0.0007], ["Ga", 0.5011, 0.0029, 0.0001], ["Ga", 0.6627, 0.3314, 0.9979], ["Ga", 0.834, 0.6657, 0.0074], ["Ga", 0.8404, 0.1737, 0.9999], ["N", 0.1677, 0.6677, 0.0124], ["N", 0.3332, 0.0028, 0.0126], ["N", 0.1683, 0.1697, 0.0138], ["N", 0.3417, 0.5084, 0.0149], ["N", 0.5016, 0.8359, 0.0136], ["N", 0.5005, 0.3354, 0.0141], ["N", 0.6701, 0.6721, 0.0143], ["N", 0.8378, 0.0041, 0.0142], ["N", 0.6696, 0.1682, 0.0135], ["N", 0.8313, 0.4977, 0.0142], ["N", 0.0034, 0.8336, 0.0131], ["N", 0.0041, 0.3399, 0.0143], ["Ga", 0.1669, 0.6667, 0.055], ["Ga", 0.3335, 0.0008, 0.0551], ["Ga", 0.1677, 0.1673, 0.0557], ["Ga", 0.3345, 0.5015, 0.0564], ["Ga", 0.4996, 0.8336, 0.0557], ["Ga", 0.5, 0.333, 0.0556], ["Ga", 0.6654, 0.6672, 0.0568], ["Ga", 0.8342, 0.0011, 0.056], ["Ga", 0.6671, 0.1669, 0.0555], ["Ga", 0.8329, 0.4972, 0.0565], ["Ga", 0.0027, 0.8353, 0.0564], ["Ga", 0.0003, 0.334, 0.056], ["N", 0.0, 0.5, 0.0697], ["N", 0.1667, 0.8333, 0.0697], ["N", 0.0, 0.0, 0.0697], ["N", 0.1667, 0.3333, 0.0697], ["N", 0.3333, 0.6667, 0.0697], ["N", 0.3333, 0.1667, 0.0697], ["N", 0.5, 0.5, 0.0697], ["N", 0.6667, 0.8333, 0.0697], ["N", 0.5, 0.0, 0.0697], ["N", 0.6667, 0.3333, 0.0697], ["N", 0.8333, 0.6667, 0.0697], ["N", 0.8333, 0.1667, 0.0697], ["Ga", 0.0, 0.5, 0.1118], ["Ga", 0.1667, 0.8333, 0.1118], ["Ga", 0.0, 0.0, 0.1118], ["Ga", 0.1667, 0.3333, 0.1118], ["Ga", 0.3333, 0.6667, 0.1118], ["Ga", 0.3333, 0.1667, 0.1118], ["Ga", 0.5, 0.5, 0.1118], ["Ga", 0.6667, 0.8333, 0.1118], ["Ga", 0.5, 0.0, 0.1118], ["Ga", 0.6667, 0.3333, 0.1118], ["Ga", 0.8333, 0.6667, 0.1118], ["Ga", 0.8333, 0.1667, 0.1118], ["N", 0.1667, 0.6667, 0.1256], ["N", 0.3333, 1.0, 0.1256], ["N", 0.1667, 0.1667, 0.1256], ["N", 0.3333, 0.5, 0.1256], ["N", 0.5, 0.8333, 0.1256], ["N", 0.5, 0.3333, 0.1256], ["N", 0.6667, 0.6667, 0.1256], ["N", 0.8333, 1.0, 0.1256], ["N", 0.6667, 0.1667, 0.1256], ["N", 0.8333, 0.5, 0.1256], ["N", 0.0, 0.8333, 0.1256], ["N", 1.0, 0.3333, 0.1256], ["Ga", 0.1667, 0.6667, 0.1678], ["Ga", 0.3333, 1.0, 0.1678], ["Ga", 0.1667, 0.1667, 0.1678], ["Ga", 0.3333, 0.5, 0.1678], ["Ga", 0.5, 0.8333, 0.1678], ["Ga", 0.5, 0.3333, 0.1678], ["Ga", 0.6667, 0.6667, 0.1678], ["Ga", 0.8333, 1.0, 0.1678], ["Ga", 0.6667, 0.1667, 0.1678], ["Ga", 0.8333, 0.5, 0.1678], ["Ga", 0.0, 0.8333, 0.1678], ["Ga", 1.0, 0.3333, 0.1678], ["N", 0.0, 0.5, 0.1815], ["N", 0.1667, 0.8333, 0.1815], ["N", 0.0, 0.0, 0.1815], ["N", 0.1667, 0.3333, 0.1815], ["N", 0.3333, 0.6667, 0.1815], ["N", 0.3333, 0.1667, 0.1815], ["N", 0.5, 0.5, 0.1815], ["N", 0.6667, 0.8333, 0.1815], ["N", 0.5, 0.0, 0.1815], ["N", 0.6667, 0.3333, 0.1815], ["N", 0.8333, 0.6667, 0.1815], ["N", 0.8333, 0.1667, 0.1815], ["Ga", 0.0, 0.5, 0.2237], ["Ga", 0.1667, 0.8333, 0.2237], ["Ga", 0.0, 0.0, 0.2237], ["Ga", 0.1667, 0.3333, 0.2237], ["Ga", 0.3333, 0.6667, 0.2237], ["Ga", 0.3333, 0.1667, 0.2237], ["Ga", 0.5, 0.5, 0.2237], ["Ga", 0.6667, 0.8333, 0.2237], ["Ga", 0.5, 0.0, 0.2237], ["Ga", 0.6667, 0.3333, 0.2237], ["Ga", 0.8333, 0.6667, 0.2237], ["Ga", 0.8333, 0.1667, 0.2237], ["N", 0.1667, 0.6667, 0.2375], ["N", 0.3333, 1.0, 0.2375], ["N", 0.1667, 0.1667, 0.2375], ["N", 0.3333, 0.5, 0.2375], ["N", 0.5, 0.8333, 0.2375], ["N", 0.5, 0.3333, 0.2375], ["N", 0.6667, 0.6667, 0.2375], ["N", 0.8333, 1.0, 0.2375], ["N", 0.6667, 0.1667, 0.2375], ["N", 0.8333, 0.5, 0.2375], ["N", 0.0, 0.8333, 0.2375], ["N", 1.0, 0.3333, 0.2375], ["H", 0.3333, 1.0, 0.2594], ["H", 0.1667, 0.1667, 0.2594], ["H", 0.3333, 0.5, 0.2594], ["H", 0.5, 0.8333, 0.2594], ["H", 0.6667, 0.6667, 0.2594], ["H", 0.6667, 0.1667, 0.2594], ["H", 0.8333, 0.5, 0.2594], ["H", 0.0, 0.8333, 0.2594], ["H", 1.0, 0.3333, 0.2594], ["Y", 0.1857, 0.701, 0.6702], ["Zr", 0.8341, 0.5084, 0.6706], ["Zr", 0.3191, 0.851, 0.8582], ["O", 0.7829, 0.2044, 0.8005], ["Y", 0.3417, 0.0184, 0.9336], ["O", 0.8276, 0.642, 0.6443], ["Zr", 0.9874, 0.35, 0.7803], ["Y", 0.5307, 0.0386, 0.7992], ["Y", 0.5963, 0.5654, 0.7313], ["O", 0.6879, 0.4696, 0.7033], ["O", 0.1792, 0.8335, 0.9577], ["O", 0.4001, 0.3673, 0.7502], ["O", 0.2894, 0.6291, 0.7009], ["O", 0.2203, 0.8944, 0.6988], ["O", 0.0369, 0.4924, 0.9003], ["N", 0.2253, 0.5256, 0.7837], ["Zr", 0.6457, 0.1406, 0.6681], ["O", 0.2916, 0.8305, 0.9012], ["O", 0.2811, 0.1619, 0.6999], ["O", 0.7826, 0.5418, 0.839], ["O", 0.0131, 0.0087, 0.9605], ["O", 0.6763, 0.8276, 0.6449], ["O", 0.846, 0.7076, 0.7479], ["O", 0.6625, 0.7776, 0.7039], ["Zr", 0.7736, 0.3614, 0.8231], ["O", 0.5066, 0.6917, 0.7534], ["Y", 0.9347, 0.5967, 0.8768], ["O", 0.4486, 0.4735, 0.8097], ["Zr", 0.155, 0.6329, 0.8103], ["O", 0.455, 0.9173, 0.7351], ["O", 0.285, 0.205, 0.806], ["O", 0.1792, 0.3461, 0.6427], ["O", 0.1924, 0.3623, 0.9628], ["Zr", 0.6268, 0.8917, 0.7379], ["Y", 0.2831, 0.6809, 0.7448], ["O", 0.0686, 0.3412, 0.7401], ["Y", 0.5167, 0.677, 0.9359], ["O", 0.6983, 0.1721, 0.9101], ["Zr", 0.8816, 0.21, 0.7204], ["O", 0.344, 0.1836, 0.9587], ["O", 0.9814, 0.5108, 0.9594], ["Y", 0.8994, 0.9642, 0.8875], ["N", 0.8651, 0.0777, 0.8534], ["Y", 0.2346, 0.3194, 0.7187], ["O", 0.1627, 0.8581, 0.6428], ["O", 0.8183, 0.308, 0.8602], ["O", 0.0806, 0.6791, 0.7497], ["Y", 0.4778, 0.3296, 0.6723], ["O", 0.505, 0.0009, 0.9591], ["O", 0.9683, 0.9004, 0.8018], ["Y", 0.0354, 0.3219, 0.8706], ["Y", 0.4868, 0.6944, 0.8049], ["Y", 0.1885, 0.9793, 0.7974], ["N", 0.5262, 0.9848, 0.8461], ["Y", 0.5186, 0.3724, 0.9296], ["O", 0.833, 0.3272, 0.747], ["Zr", 0.2278, 0.3616, 0.8133], ["O", 0.56, 0.2613, 0.8209], ["O", 0.5098, 0.0052, 0.6425], ["N", 0.8627, 0.1825, 0.9585], ["N", 0.7376, 0.4741, 0.903], ["O", 0.6833, 0.7368, 0.8249], ["Y", 0.4736, 0.6488, 0.6697], ["O", 0.3315, 0.6862, 0.8374], ["Zr", 0.1606, 0.0094, 0.667], ["Zr", 0.0002, 0.3167, 0.6566], ["O", 0.4003, 0.1831, 0.8993], ["Zr", 0.0487, 0.1899, 0.9461], ["O", 0.8739, 0.7633, 0.8799], ["Zr", 0.6969, 0.0856, 0.8706], ["O", 0.1767, 0.9797, 0.7489], ["O", 0.6927, 0.9298, 0.9027], ["O", 0.6764, 0.4786, 0.7718], ["Zr", 0.4769, 0.3268, 0.7849], ["O", 0.0166, 0.2014, 0.691], ["N", 0.6631, 0.3345, 0.9584], ["O", 0.7146, 0.0315, 0.696], ["O", 0.6626, 0.3218, 0.6459], ["O", 0.065, 0.4157, 0.8275], ["N", 0.0068, 0.5044, 0.6468], ["O", 0.6216, 0.9125, 0.7857], ["O", 0.6722, 0.8548, 0.9607], ["Zr", 0.6845, 0.0317, 0.9408], ["O", 0.4273, 0.4694, 0.698], ["Zr", 0.3699, 0.0529, 0.7265], ["O", 0.338, 0.6869, 0.6422], ["Y", 0.8472, 0.0174, 0.8064], ["O", 0.3187, 0.1603, 0.643], ["O", 0.1058, 0.7141, 0.8452], ["Zr", 0.8108, 0.3765, 0.9307], ["O", 0.5045, 0.5442, 0.9008], ["O", 0.8224, 0.1442, 0.6421], ["O", 0.9918, 0.0022, 0.6439], ["O", 0.5255, 0.5267, 0.9616], ["O", 0.0455, 0.211, 0.7938], ["Y", 0.6634, 0.6063, 0.8692], ["Y", 0.1685, 0.652, 0.9353], ["O", 0.9731, 0.9122, 0.6951], ["Zr", 0.0323, 0.8187, 0.7258], ["O", 0.8215, 0.0456, 0.7477], ["Y", 0.819, 0.6818, 0.8019], ["O", 0.5022, 0.4993, 0.6432], ["O", 0.2692, 0.9989, 0.8434], ["O", 0.294, 0.8386, 0.7945], ["O", 0.2273, 0.3138, 0.8546], ["O", 0.4443, 0.1357, 0.7674], ["N", 0.9306, 0.5112, 0.7921], ["O", 0.976, 0.6332, 0.7005], ["Y", 0.365, 0.211, 0.8556], ["O", 0.3422, 0.6677, 0.9587], ["Zr", 0.8668, 0.5226, 0.7486], ["Zr", 0.8203, 0.9393, 0.6739], ["O", 0.8425, 0.3131, 0.687], ["O", 0.5223, 0.1617, 0.6971], ["O", 0.0422, 0.1756, 0.9038]]}, "structure_after_r2scan": {"lattice_angstrom": [[9.567, 5.524, 0.0], [-9.567, 5.524, 0.0], [0.0, 0.0, 46.445]], "sites_fractional": [["Ga", 0.0005, 0.5019, 0.6058], ["Ga", 0.1642, 0.834, 0.6031], ["Ga", 0.9971, 0.9981, 0.6038], ["Ga", 0.1736, 0.334, 0.6032], ["Ga", 0.3325, 0.6665, 0.6033], ["Ga", 0.3311, 0.1628, 0.6035], ["Ga", 0.5005, 0.4983, 0.6042], ["Ga", 0.6657, 0.829, 0.6046], ["Ga", 0.4966, 0.9943, 0.6034], ["Ga", 0.6653, 0.3303, 0.6045], ["Ga", 0.8311, 0.6628, 0.6056], ["Ga", 0.8274, 0.1587, 0.6011], ["N", 0.1649, 0.6668, 0.5902], ["N", 0.3325, 0.9978, 0.5897], ["N", 0.1649, 0.1634, 0.5899], ["N", 0.3355, 0.5011, 0.5896], ["N", 0.502, 0.8315, 0.5899], ["N", 0.4991, 0.33, 0.5907], ["N", 0.6672, 0.6647, 0.5905], ["N", 0.8306, 0.9944, 0.5897], ["N", 0.6635, 0.1644, 0.5899], ["N", 0.8318, 0.4964, 0.5908], ["N", 0.9957, 0.8307, 0.5904], ["N", 0.9992, 0.3308, 0.5913], ["Ga", 0.1662, 0.6666, 0.5484], ["Ga", 0.3333, 0.9998, 0.548], ["Ga", 0.1663, 0.1662, 0.5481], ["Ga", 0.3341, 0.5005, 0.5481], ["Ga", 0.5007, 0.8331, 0.5482], ["Ga", 0.5001, 0.3331, 0.5485], ["Ga", 0.6671, 0.6666, 0.5486], ["Ga", 0.8328, 0.9984, 0.5478], ["Ga", 0.6657, 0.1669, 0.548], ["Ga", 0.8333, 0.4998, 0.5488], ["Ga", 0.9988, 0.8325, 0.5485], ["Ga", 0.0004, 0.334, 0.5487], ["N", 0.0, 0.5, 0.5344], ["N", 0.1667, 0.8333, 0.5344], ["N", 0.0, 0.0, 0.5344], ["N", 0.1667, 0.3333, 0.5344], ["N", 0.3333, 0.6667, 0.5344], ["N", 0.3333, 0.1667, 0.5344], ["N", 0.5, 0.5, 0.5344], ["N", 0.6667, 0.8333, 0.5344], ["N", 0.5, 0.0, 0.5344], ["N", 0.6667, 0.3333, 0.5344], ["N", 0.8333, 0.6667, 0.5344], ["N", 0.8333, 0.1667, 0.5344], ["Ga", 0.0, 0.5, 0.4923], ["Ga", 0.1667, 0.8333, 0.4923], ["Ga", 0.0, 0.0, 0.4923], ["Ga", 0.1667, 0.3333, 0.4923], ["Ga", 0.3333, 0.6667, 0.4923], ["Ga", 0.3333, 0.1667, 0.4923], ["Ga", 0.5, 0.5, 0.4923], ["Ga", 0.6667, 0.8333, 0.4923], ["Ga", 0.5, 0.0, 0.4923], ["Ga", 0.6667, 0.3333, 0.4923], ["Ga", 0.8333, 0.6667, 0.4923], ["Ga", 0.8333, 0.1667, 0.4923], ["N", 0.1667, 0.6667, 0.4785], ["N", 0.3333, 1.0, 0.4785], ["N", 0.1667, 0.1667, 0.4785], ["N", 0.3333, 0.5, 0.4785], ["N", 0.5, 0.8333, 0.4785], ["N", 0.5, 0.3333, 0.4785], ["N", 0.6667, 0.6667, 0.4785], ["N", 0.8333, 1.0, 0.4785], ["N", 0.6667, 0.1667, 0.4785], ["N", 0.8333, 0.5, 0.4785], ["N", 0.0, 0.8333, 0.4785], ["N", 1.0, 0.3333, 0.4785], ["Ga", 0.1667, 0.6667, 0.4364], ["Ga", 0.3333, 1.0, 0.4364], ["Ga", 0.1667, 0.1667, 0.4364], ["Ga", 0.3333, 0.5, 0.4364], ["Ga", 0.5, 0.8333, 0.4364], ["Ga", 0.5, 0.3333, 0.4364], ["Ga", 0.6667, 0.6667, 0.4364], ["Ga", 0.8333, 1.0, 0.4364], ["Ga", 0.6667, 0.1667, 0.4364], ["Ga", 0.8333, 0.5, 0.4364], ["Ga", 0.0, 0.8333, 0.4364], ["Ga", 1.0, 0.3333, 0.4364], ["N", 0.0, 0.5, 0.4226], ["N", 0.1667, 0.8333, 0.4226], ["N", 0.0, 0.0, 0.4226], ["N", 0.1667, 0.3333, 0.4226], ["N", 0.3333, 0.6667, 0.4226], ["N", 0.3333, 0.1667, 0.4226], ["N", 0.5, 0.5, 0.4226], ["N", 0.6667, 0.8333, 0.4226], ["N", 0.5, 0.0, 0.4226], ["N", 0.6667, 0.3333, 0.4226], ["N", 0.8333, 0.6667, 0.4226], ["N", 0.8333, 0.1667, 0.4226], ["Ga", 0.0, 0.5, 0.3804], ["Ga", 0.1667, 0.8333, 0.3804], ["Ga", 0.0, 0.0, 0.3804], ["Ga", 0.1667, 0.3333, 0.3804], ["Ga", 0.3333, 0.6667, 0.3804], ["Ga", 0.3333, 0.1667, 0.3804], ["Ga", 0.5, 0.5, 0.3804], ["Ga", 0.6667, 0.8333, 0.3804], ["Ga", 0.5, 0.0, 0.3804], ["Ga", 0.6667, 0.3333, 0.3804], ["Ga", 0.8333, 0.6667, 0.3804], ["Ga", 0.8333, 0.1667, 0.3804], ["N", 0.1667, 0.6667, 0.3666], ["N", 0.3333, 1.0, 0.3666], ["N", 0.1667, 0.1667, 0.3666], ["N", 0.3333, 0.5, 0.3666], ["N", 0.5, 0.8333, 0.3666], ["N", 0.5, 0.3333, 0.3666], ["N", 0.6667, 0.6667, 0.3666], ["N", 0.8333, 1.0, 0.3666], ["N", 0.6667, 0.1667, 0.3666], ["N", 0.8333, 0.5, 0.3666], ["N", 0.0, 0.8333, 0.3666], ["N", 1.0, 0.3333, 0.3666], ["H", 0.3333, 1.0, 0.3447], ["H", 0.1667, 0.1667, 0.3447], ["H", 0.3333, 0.5, 0.3447], ["H", 0.5, 0.8333, 0.3447], ["H", 0.6667, 0.6667, 0.3447], ["H", 0.6667, 0.1667, 0.3447], ["H", 0.8333, 0.5, 0.3447], ["H", 0.0, 0.8333, 0.3447], ["H", 1.0, 0.3333, 0.3447], ["Ga", 0.9957, 0.4997, 0.9992], ["Ga", 0.1686, 0.834, 0.9976], ["Ga", 0.0009, 0.0002, 0.0003], ["Ga", 0.1738, 0.3434, 0.0018], ["Ga", 0.3351, 0.668, 0.9992], ["Ga", 0.3338, 0.1718, 0.9982], ["Ga", 0.502, 0.5009, 0.0005], ["Ga", 0.6698, 0.8393, 0.0007], ["Ga", 0.4992, 0.0016, 0.0002], ["Ga", 0.6614, 0.3301, 0.998], ["Ga", 0.8331, 0.6656, 0.0069], ["Ga", 0.8383, 0.1724, 0.9998], ["N", 0.1664, 0.6668, 0.0126], ["N", 0.3321, 0.0019, 0.0128], ["N", 0.1673, 0.1696, 0.0138], ["N", 0.3398, 0.5072, 0.0147], ["N", 0.4997, 0.8347, 0.0138], ["N", 0.4992, 0.3345, 0.0142], ["N", 0.6689, 0.6714, 0.0142], ["N", 0.8362, 0.0031, 0.0143], ["N", 0.6679, 0.1666, 0.0137], ["N", 0.83, 0.4977, 0.0143], ["N", 0.0026, 0.8335, 0.0133], ["N", 0.0024, 0.3388, 0.0143], ["Ga", 0.1668, 0.6666, 0.055], ["Ga", 0.3334, 0.0008, 0.0551], ["Ga", 0.1677, 0.1675, 0.0556], ["Ga", 0.3342, 0.5013, 0.0562], ["Ga", 0.4993, 0.8335, 0.0557], ["Ga", 0.4997, 0.3328, 0.0555], ["Ga", 0.6653, 0.6672, 0.0566], ["Ga", 0.8338, 0.001, 0.0559], ["Ga", 0.6669, 0.1666, 0.0554], ["Ga", 0.8326, 0.4974, 0.0564], ["Ga", 0.0024, 0.8351, 0.0562], ["Ga", 0.0, 0.3339, 0.0559], ["N", 0.0, 0.5, 0.0697], ["N", 0.1667, 0.8333, 0.0697], ["N", 0.0, 0.0, 0.0697], ["N", 0.1667, 0.3333, 0.0697], ["N", 0.3333, 0.6667, 0.0697], ["N", 0.3333, 0.1667, 0.0697], ["N", 0.5, 0.5, 0.0697], ["N", 0.6667, 0.8333, 0.0697], ["N", 0.5, 0.0, 0.0697], ["N", 0.6667, 0.3333, 0.0697], ["N", 0.8333, 0.6667, 0.0697], ["N", 0.8333, 0.1667, 0.0697], ["Ga", 0.0, 0.5, 0.1118], ["Ga", 0.1667, 0.8333, 0.1118], ["Ga", 0.0, 0.0, 0.1118], ["Ga", 0.1667, 0.3333, 0.1118], ["Ga", 0.3333, 0.6667, 0.1118], ["Ga", 0.3333, 0.1667, 0.1118], ["Ga", 0.5, 0.5, 0.1118], ["Ga", 0.6667, 0.8333, 0.1118], ["Ga", 0.5, 0.0, 0.1118], ["Ga", 0.6667, 0.3333, 0.1118], ["Ga", 0.8333, 0.6667, 0.1118], ["Ga", 0.8333, 0.1667, 0.1118], ["N", 0.1667, 0.6667, 0.1256], ["N", 0.3333, 1.0, 0.1256], ["N", 0.1667, 0.1667, 0.1256], ["N", 0.3333, 0.5, 0.1256], ["N", 0.5, 0.8333, 0.1256], ["N", 0.5, 0.3333, 0.1256], ["N", 0.6667, 0.6667, 0.1256], ["N", 0.8333, 1.0, 0.1256], ["N", 0.6667, 0.1667, 0.1256], ["N", 0.8333, 0.5, 0.1256], ["N", 0.0, 0.8333, 0.1256], ["N", 1.0, 0.3333, 0.1256], ["Ga", 0.1667, 0.6667, 0.1678], ["Ga", 0.3333, 1.0, 0.1678], ["Ga", 0.1667, 0.1667, 0.1678], ["Ga", 0.3333, 0.5, 0.1678], ["Ga", 0.5, 0.8333, 0.1678], ["Ga", 0.5, 0.3333, 0.1678], ["Ga", 0.6667, 0.6667, 0.1678], ["Ga", 0.8333, 1.0, 0.1678], ["Ga", 0.6667, 0.1667, 0.1678], ["Ga", 0.8333, 0.5, 0.1678], ["Ga", 0.0, 0.8333, 0.1678], ["Ga", 1.0, 0.3333, 0.1678], ["N", 0.0, 0.5, 0.1815], ["N", 0.1667, 0.8333, 0.1815], ["N", 0.0, 0.0, 0.1815], ["N", 0.1667, 0.3333, 0.1815], ["N", 0.3333, 0.6667, 0.1815], ["N", 0.3333, 0.1667, 0.1815], ["N", 0.5, 0.5, 0.1815], ["N", 0.6667, 0.8333, 0.1815], ["N", 0.5, 0.0, 0.1815], ["N", 0.6667, 0.3333, 0.1815], ["N", 0.8333, 0.6667, 0.1815], ["N", 0.8333, 0.1667, 0.1815], ["Ga", 0.0, 0.5, 0.2237], ["Ga", 0.1667, 0.8333, 0.2237], ["Ga", 0.0, 0.0, 0.2237], ["Ga", 0.1667, 0.3333, 0.2237], ["Ga", 0.3333, 0.6667, 0.2237], ["Ga", 0.3333, 0.1667, 0.2237], ["Ga", 0.5, 0.5, 0.2237], ["Ga", 0.6667, 0.8333, 0.2237], ["Ga", 0.5, 0.0, 0.2237], ["Ga", 0.6667, 0.3333, 0.2237], ["Ga", 0.8333, 0.6667, 0.2237], ["Ga", 0.8333, 0.1667, 0.2237], ["N", 0.1667, 0.6667, 0.2375], ["N", 0.3333, 1.0, 0.2375], ["N", 0.1667, 0.1667, 0.2375], ["N", 0.3333, 0.5, 0.2375], ["N", 0.5, 0.8333, 0.2375], ["N", 0.5, 0.3333, 0.2375], ["N", 0.6667, 0.6667, 0.2375], ["N", 0.8333, 1.0, 0.2375], ["N", 0.6667, 0.1667, 0.2375], ["N", 0.8333, 0.5, 0.2375], ["N", 0.0, 0.8333, 0.2375], ["N", 1.0, 0.3333, 0.2375], ["H", 0.3333, 1.0, 0.2594], ["H", 0.1667, 0.1667, 0.2594], ["H", 0.3333, 0.5, 0.2594], ["H", 0.5, 0.8333, 0.2594], ["H", 0.6667, 0.6667, 0.2594], ["H", 0.6667, 0.1667, 0.2594], ["H", 0.8333, 0.5, 0.2594], ["H", 0.0, 0.8333, 0.2594], ["H", 1.0, 0.3333, 0.2594], ["Y", 0.1821, 0.693, 0.6701], ["Zr", 0.8301, 0.5018, 0.6707], ["Zr", 0.3083, 0.8418, 0.8578], ["O", 0.7758, 0.1937, 0.8009], ["Y", 0.3385, 0.0139, 0.9333], ["O", 0.8266, 0.6383, 0.6446], ["Zr", 0.9803, 0.3357, 0.7809], ["Y", 0.521, 0.0274, 0.7992], ["Y", 0.5932, 0.5573, 0.7311], ["O", 0.6776, 0.4604, 0.7015], ["O", 0.1765, 0.8305, 0.958], ["O", 0.3957, 0.361, 0.7504], ["O", 0.2811, 0.6144, 0.7003], ["O", 0.2158, 0.8849, 0.6987], ["O", 0.026, 0.4819, 0.9012], ["N", 0.2228, 0.5179, 0.784], ["Zr", 0.6435, 0.1347, 0.6682], ["O", 0.2818, 0.8227, 0.9009], ["O", 0.2773, 0.1524, 0.7003], ["O", 0.7709, 0.5296, 0.8394], ["O", 0.0074, 0.0064, 0.9609], ["O", 0.6746, 0.8231, 0.6452], ["O", 0.8419, 0.6961, 0.7479], ["O", 0.6598, 0.7703, 0.7043], ["Zr", 0.7634, 0.3497, 0.8232], ["O", 0.5021, 0.6816, 0.7535], ["Y", 0.9238, 0.5844, 0.8767], ["O", 0.4412, 0.4612, 0.811], ["Zr", 0.1481, 0.6235, 0.8101], ["O", 0.447, 0.9045, 0.7356], ["O", 0.2787, 0.194, 0.8059], ["O", 0.1746, 0.3394, 0.6427], ["O", 0.1846, 0.3594, 0.9624], ["Zr", 0.6203, 0.8823, 0.7383], ["Y", 0.2774, 0.6656, 0.7441], ["O", 0.0639, 0.3296, 0.7407], ["Y", 0.511, 0.6719, 0.9357], ["O", 0.6895, 0.1647, 0.9102], ["Zr", 0.8763, 0.2016, 0.7206], ["O", 0.3395, 0.1774, 0.9589], ["O", 0.9761, 0.5077, 0.9599], ["Y", 0.8914, 0.955, 0.887], ["N", 0.8554, 0.0686, 0.8533], ["Y", 0.2307, 0.3095, 0.719], ["O", 0.1604, 0.851, 0.6428], ["O", 0.8121, 0.3012, 0.8603], ["O", 0.0781, 0.6685, 0.7508], ["Y", 0.4745, 0.3223, 0.6725], ["O", 0.5002, 0.9961, 0.9595], ["O", 0.9566, 0.8889, 0.802], ["Y", 0.0268, 0.3128, 0.8705], ["Y", 0.4757, 0.681, 0.8049], ["Y", 0.1767, 0.9685, 0.7979], ["N", 0.5164, 0.9806, 0.8468], ["Y", 0.5143, 0.3675, 0.9297], ["O", 0.8306, 0.3198, 0.7475], ["Zr", 0.2209, 0.3497, 0.8139], ["O", 0.5504, 0.2493, 0.8209], ["O", 0.5082, 0.0003, 0.6425], ["N", 0.8573, 0.1782, 0.9586], ["N", 0.7303, 0.4663, 0.9038], ["O", 0.6732, 0.7255, 0.8255], ["Y", 0.4698, 0.6401, 0.6698], ["O", 0.3243, 0.6774, 0.8377], ["Zr", 0.1578, 0.0011, 0.6672], ["Zr", 0.9975, 0.3107, 0.6573], ["O", 0.3931, 0.1778, 0.8996], ["Zr", 0.0427, 0.1858, 0.9458], ["O", 0.8624, 0.7522, 0.8802], ["Zr", 0.6886, 0.0765, 0.8708], ["O", 0.1725, 0.9669, 0.7493], ["O", 0.6862, 0.9226, 0.903], ["O", 0.6711, 0.4699, 0.7726], ["Zr", 0.4699, 0.317, 0.785], ["O", 0.0103, 0.1903, 0.6914], ["N", 0.6573, 0.3274, 0.9587], ["O", 0.711, 0.0241, 0.6962], ["O", 0.6595, 0.3159, 0.6459], ["O", 0.0612, 0.4049, 0.8274], ["N", 0.0029, 0.4971, 0.6469], ["O", 0.6111, 0.9002, 0.7861], ["O", 0.6656, 0.8504, 0.961], ["Zr", 0.6789, 0.0272, 0.9408], ["O", 0.4221, 0.4606, 0.6982], ["Zr", 0.3657, 0.0429, 0.7266], ["O", 0.3363, 0.6809, 0.6424], ["Y", 0.836, 0.0057, 0.8061], ["O", 0.3147, 0.1526, 0.6432], ["O", 0.095, 0.7009, 0.845], ["Zr", 0.8055, 0.3716, 0.9309], ["O", 0.4976, 0.5372, 0.9011], ["O", 0.8208, 0.143, 0.6419], ["O", 0.9895, 0.9959, 0.6443], ["O", 0.5217, 0.5234, 0.9617], ["O", 0.0381, 0.1983, 0.7944], ["Y", 0.6533, 0.5972, 0.869], ["Y", 0.1618, 0.6469, 0.9352], ["O", 0.9699, 0.9035, 0.6955], ["Zr", 0.0285, 0.8071, 0.7257], ["O", 0.8131, 0.0391, 0.7488], ["Y", 0.8088, 0.6711, 0.8025], ["O", 0.4989, 0.4928, 0.6433], ["O", 0.2531, 0.9879, 0.8445], ["O", 0.2868, 0.8343, 0.7969], ["O", 0.2189, 0.3006, 0.855], ["O", 0.4431, 0.1297, 0.7669], ["N", 0.9244, 0.4997, 0.7932], ["O", 0.9727, 0.6243, 0.7006], ["Y", 0.3595, 0.2009, 0.8555], ["O", 0.3373, 0.6653, 0.9588], ["Zr", 0.8652, 0.5147, 0.7508], ["Zr", 0.8184, 0.9311, 0.6746], ["O", 0.8389, 0.3068, 0.6874], ["O", 0.5183, 0.1518, 0.6971], ["O", 0.0302, 0.1662, 0.9039]]}, "definitions": "The barrier for holes is the channel's valence edge less the insulator's, and that for electrons is the insulator's conduction edge less the channel's. By our own rule, the glass's valence edge passes over one filled level for every 20 anions, which in oxides usually puts it 0.2 to 0.7 eV under the highest, and with nitrogen can put it further. Its conduction edge passes over up to as many empty levels that are spread over fewer than ten atoms.", "run_times": ["r²SCAN and HSE06 on the channel's crystal (4 atoms): 11 s on 16 vCPUs (Intel Xeon).", "melt, quench and vibrations of the glass with PET-MAD, 6 runs (96 atoms): 1,442 to 2,959 s each on 4 vCPUs (AMD EPYC).", "r²SCAN relaxation of the glass in the DFT code, 6 runs (96 atoms): 143 to 380 s each on 16 vCPUs (AMD EPYC, Intel Xeon).", "levels of the glass in the DFT code, once with HSE06 and twice with dielectric-dependent PBE0, 6 runs (96 atoms): 178 to 672 s each on 16 vCPUs (AMD EPYC, Intel Xeon).", "melt and quench of the insulator on the channel with PET-MAD, 10 runs (283 atoms): 654 to 1,534 s each on 16 vCPUs (AMD EPYC, Intel Xeon).", "r²SCAN relaxation of the stack in the DFT code, 10 runs (373 atoms): 397 to 1,052 s each on 16 vCPUs (AMD EPYC, Intel Xeon)."]}